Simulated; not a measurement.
{"formula": "CaLaNiCu", "space_group": "Amm2", "property": "plasma frequency and Fermi velocity", "method": {"name": "r²SCAN", "program": "The DFT code and BoltzTraP2 26.3.1", "known_error": "In our tests on 28 metals, its plasma frequencies missed the measured ones by 13% in the median and were mostly too high, most of all in the magnets Fe and FeSn, at 1.7 and 2.6 times the measured."}, "notes": ["BoltzTraP2 interpolated the bands from 909 irreducible k-points. The sums over the Fermi surface are at 300 K, without spin–orbit coupling. The plasma frequency is Drude's, unscreened. All electrons are taken to have one mean free path λ, which isn't calculated. Correlations that make electrons heavier are left out."], "values": {"plasma_frequency_eV": 3.57, "rms_fermi_velocity_1e5_m_per_s": 3.76, "resistivity_times_mean_free_path_1e-16_ohm_m2": 15.9, "lowest_plasma_frequency_eV": 2.65, "highest_plasma_frequency_eV": 4.1, "resistivity_times_mean_free_path_along_best_axis_1e-16_ohm_m2": 12.7, "resistivity_times_mean_free_path_along_worst_axis_1e-16_ohm_m2": 23.9}, "structure": {"cell": {"a": 4.125, "b": 4.011, "c": 11.233}, "sites": [["Ca", "2a", 0, 0, 0], ["La", "2b", 0.5, 0, 0.2758], ["Ni", "2a", 0, 0, 0.7078], ["Cu", "2b", 0.5, 0, 0.5785]], "relaxed_in": "r²SCAN", "starting_structure": "a calculated one from the Alexandria database"}, "ground_state": {"method": "r²SCAN", "program": "dft", "energy_above_hull_meV_per_atom": 29, "magnetic_order": "none"}, "notes_on_the_results": {"notes": ["The plasma frequency is 4.10 eV along a, 3.78 along b and 2.65 along c, with a root mean square of 3.57. On their own k-mesh, these sums have 0.80 states per eV and atom at the Fermi level.", "The resistivity times λ is 12.7 × 10⁻¹⁶ Ω m² along a, 14.8 along b and 23.9 along c, with a harmonic mean of 15.9."]}, "run_times": {"this_property": ["r²SCAN single point with band energies, 4 runs (4 atoms, 480 k-points): from 15 s (bands at 369 k-points) to 27 s (bands at 320 k-points) on 4 vCPUs (AMD EPYC), summing to 84 s.", "r²SCAN single point with band energies (4 atoms, 480 k-points, bands at 909 k-points): 13 s on 16 vCPUs (AMD EPYC).", "BoltzTraP2, band interpolation and Boltzmann transport, 3 runs (4 atoms, 4 bands): from 4 s (156 irreducible k-points) to 8 s (909 irreducible k-points) on 4 vCPUs (AMD EPYC), summing to 16 s.", "Together these used 10 vCPU-minutes."]}}